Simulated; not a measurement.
{"material": "amorphous SiO₂/largely crystalline HfO₂ with an oxide layer of 50% Ca and 50% Sc", "family": "dipole layers between amorphous silica and largely crystalline hafnia", "design": {"dopant": "Sc", "codopant": "Ca", "share": 50}, "added_cations_1e14_per_cm2": {"Ca": 3.63, "Sc": 3.63}, "method": "Learned potentials made this structure. NEP89 quenched the two films, and PET-MAD relaxed them, and then, with every mass set to 25 u, melted the middle of the stack at 5000 K, held it at 3200 K for 4.5 ps, cooled it to 1400 K in 9 ps and then to 100 K, and relaxed it. r²SCAN at 500 eV (PAW, Γ point, dipole correction) then relaxed it for up to 12 steps, towards 0.12 eV/Å. Atoms tagged 0 stayed where the potentials put them, and those tagged 2 moved as one body. The undoped stacks' and crystalline oxides' values were calculated beforehand in the DFT code, with the same PAW files. A threshold shift is the vacuum step of a blank, which is the same stack with a layer of HfO₂, less this stack's.", "check_against_measurements": "This method missed its check: for six elements, differences between mean shifts were 0.32 V off, where 0.25 was allowed and predicting no change gives 0.44. That supports a large change's direction, and not its size. The other quantities are unchecked. No measured shift was compared for Ca. Measured with Sc alone, in other stacks: −0.05 V for a whole film of its oxide, with fixed charge taken out (Adachi et al., ECS Transactions 11(4), 157, 2007).", "limits": "There is no silicon channel, gate metal or fixed charge, and the layer was put at the interface by hand. The potentials have no explicit long-range electrostatics. PET-MAD's energies favour large dipoles more than r²SCAN's do, so it probably exaggerates differences between layers. The slab's free faces can set its gap. The melt's height is fixed by an assumed volume for each oxide, which the added thickness mostly repeats.", "note": "This is one small glass. Its step scatters from glass to glass by 0.6 to 1.2 V, depending on the layer, so only the mean of many is a prediction. A state's shares are as the DFT code divides it among the atoms, and another division would give other shares.", "zero_of_the_shifts": "The blank only adds HfO₂ to HfO₂, which should shift nothing, yet its vacuum step lies 0.26 ± 0.05 V from that of the stack with no layer, for an unknown cause. So the zero of these shifts is unsure by about that much, and those from the blank were mostly more negative than the measured ones.", "threshold_shift_of_all_cells_V": {"mean": -0.496, "standard_error": 0.076, "cells": 128, "mean_from_the_stack_with_no_layer": -0.231}, "r2SCAN": {"vacuum_step_hafnia_less_silica_eV": -1.117, "slab_gap_eV": 4.274, "highest_filled_state_shares": {"O": 0.94, "Si": 0.04, "Hf": 0.0, "Sc": 0.0, "Ca": 0.02}, "lowest_empty_state_shares": {"O": 0.39, "Si": 0.0, "Hf": 0.6, "Sc": 0.01, "Ca": 0.0}, "threshold_shift_V": 0.201, "largest_force_left_eV_per_angstrom": 0.084, "dopants": {"Ca": {"effective_coordination_number": 4.47, "oxygen_bond_angstrom": 2.352, "share_of_its_oxygens_on_Si": 0.53, "share_of_its_oxygens_on_Hf": 0.47}, "Sc": {"effective_coordination_number": 5.25, "oxygen_bond_angstrom": 2.09, "share_of_its_oxygens_on_Si": 0.45, "share_of_its_oxygens_on_Hf": 0.55}}, "Si_O_Si_bridges": 42, "oxygens_on_one_Si": 12, "O_O_bonds": 0}, "structure_from_the_learned_potentials": {"cell_angstrom": [10.5, 10.5, 29.0], "elements": "O O O O O O O O O O Si O O Si O Si O Si Si Si O O Si O Si Si O O O O O O O O O Si Si Si Si O O O O Si Si Si Si O O O O O O Si O Si Si Si O Si Si O O O Si O O O O O O O O O Hf O O Hf O O O O Hf Hf O Hf Hf O O O O O O O Hf Hf Hf O O O Hf O O O O Hf O O O O O Hf Hf O O O O Hf O O O Hf Hf O O Hf Hf O O O Hf O Hf O O Hf Hf O Hf O Hf O O O Sc O O Ca Sc O O O O Ca O Ca O O Sc O Ca Sc", "tags": "111111010110011001101100110001111110100000001100101011010100010101000000212212122222111121121111122112211112221212222211212122112222211111212211111111111111111111", "positions_angstrom": [[3.392, 6.811, 12.854], [6.003, 6.788, 12.677], [0.182, 9.541, 15.061], [1.238, 0.549, 10.144], [9.9, 5.964, 11.304], [10.221, 7.163, 16.504], [4.453, 9.65, 6.904], [1.031, 10.262, 18.13], [8.537, 1.467, 6.456], [7.922, 7.217, 10.697], [4.649, 5.863, 12.354], [7.376, 3.233, 5.143], [0.946, 4.693, 7.144], [1.575, 2.004, 13.29], [5.975, 0.27, 10.804], [6.876, 3.673, 9.066], [5.668, 2.308, 6.668], [4.758, 9.081, 16.87], [1.093, 2.154, 10.424], [7.638, 4.477, 6.184], [7.588, 4.695, 10.115], [6.989, 2.13, 9.492], [7.037, 1.801, 5.928], [3.736, 7.984, 8.963], [9.231, 2.405, 12.289], [10.366, 10.267, 9.707], [4.227, 7.091, 6.556], [0.634, 2.072, 6.736], [2.06, 8.692, 7.038], [9.597, 9.772, 11.006], [4.747, 4.658, 13.378], [4.456, 5.846, 10.726], [7.256, 9.19, 12.38], [10.051, 2.507, 10.858], [10.442, 2.11, 13.391], [10.15, 5.696, 7.168], [1.264, 9.516, 13.898], [1.544, 3.213, 7.474], [5.978, 0.838, 9.315], [6.539, 0.26, 5.551], [0.088, 8.867, 8.87], [5.784, 6.479, 8.533], [7.687, 3.846, 7.682], [4.573, 2.698, 7.794], [6.689, 7.855, 11.651], [4.833, 7.066, 9.698], [0.469, 8.68, 7.288], [9.09, 5.178, 6.043], [5.561, 8.197, 10.579], [5.279, 3.87, 8.708], [8.835, 7.172, 13.568], [10.352, 9.984, 6.512], [1.996, 2.478, 11.756], [6.752, 0.336, 12.252], [9.738, 0.863, 8.643], [1.958, 7.164, 13.454], [5.798, 6.813, 6.926], [8.78, 5.814, 10.139], [4.536, 1.378, 8.749], [9.944, 0.983, 7.042], [3.575, 8.362, 7.374], [6.693, 5.749, 16.366], [6.461, 5.6, 6.097], [1.088, 5.904, 13.874], [6.073, 9.755, 6.767], [2.379, 2.778, 14.437], [9.519, 5.755, 8.661], [6.605, 8.215, 6.615], [3.15, 3.108, 7.133], [6.627, 10.364, 8.183], [1.504, 2.949, 9.061], [10.481, 7.232, 6.771], [4.707, 1.336, 22.04], [1.306, 7.637, 18.368], [1.204, 8.057, 23.43], [1.202, 9.31, 21.846], [6.443, 10.451, 20.238], [6.453, 5.472, 22.329], [2.351, 8.376, 14.554], [1.207, 6.585, 22.042], [6.453, 4.097, 23.8], [8.201, 9.312, 21.847], [9.954, 5.474, 22.33], [4.706, 2.805, 23.431], [2.785, 6.492, 16.445], [1.175, 3.781, 19.702], [7.873, 4.078, 16.434], [9.949, 5.215, 20.177], [8.204, 6.588, 22.039], [1.143, 5.122, 18.173], [5.602, 8.555, 15.637], [1.207, 4.059, 21.85], [6.424, 7.884, 19.942], [8.079, 7.716, 18.079], [2.994, 6.41, 18.496], [1.198, 9.079, 19.782], [2.762, 1.139, 18.368], [2.956, 1.657, 23.857], [2.954, 4.098, 23.808], [4.535, 2.106, 18.103], [8.312, 3.805, 19.771], [9.949, 1.659, 23.857], [2.956, 6.909, 23.857], [6.545, 5.19, 20.153], [8.206, 0.1, 18.174], [6.488, 6.387, 18.476], [4.704, 5.136, 18.301], [6.454, 9.349, 23.805], [8.205, 1.34, 22.031], [4.704, 6.587, 22.038], [2.994, 10.475, 20.03], [9.952, 0.223, 22.33], [4.641, 3.669, 19.688], [6.453, 6.906, 23.856], [9.954, 6.908, 23.856], [4.71, 9.312, 21.845], [4.701, 4.06, 21.848], [2.954, 0.223, 22.33], [3.115, 7.944, 19.937], [1.2, 2.362, 18.026], [1.203, 1.335, 22.046], [4.841, 9.101, 19.783], [4.706, 8.056, 23.429], [9.952, 10.456, 20.208], [2.954, 9.35, 23.798], [8.204, 2.807, 23.426], [6.584, 1.471, 17.981], [2.883, 2.619, 19.894], [8.204, 4.064, 21.844], [6.459, 1.656, 23.854], [8.203, 8.057, 23.431], [9.953, 4.1, 23.801], [6.456, 0.22, 22.329], [2.913, 5.135, 20.165], [4.754, 7.736, 17.957], [9.955, 6.587, 18.426], [8.136, 9.191, 19.667], [9.44, 4.473, 15.351], [1.204, 2.808, 23.434], [5.506, 10.111, 17.916], [2.955, 5.47, 22.334], [9.949, 9.35, 23.802], [9.884, 7.998, 19.876], [6.514, 2.567, 16.224], [9.53, 8.031, 11.914], [8.455, 2.662, 17.902], [8.581, 3.806, 12.702], [1.292, 4.621, 15.851], [9.966, 1.186, 18.553], [8.304, 5.156, 18.203], [6.514, 2.702, 19.608], [8.125, 1.22, 12.244], [1.896, 0.365, 13.358], [8.274, 7.972, 15.647], [5.767, 0.84, 13.368], [4.822, 2.537, 14.288], [9.972, 2.65, 19.992], [1.019, 8.338, 12.652], [1.363, 8.398, 16.469], [3.25, 9.716, 16.881], [4.804, 6.453, 15.259], [9.573, 5.337, 13.444]]}, "structure_after_r2SCAN": {"cell_angstrom": [10.5, 10.5, 29.0], "elements": "O O O O O O O O O O Si O O Si O Si O Si Si Si O O Si O Si Si O O O O O O O O O Si Si Si Si O O O O Si Si Si Si O O O O O O Si O Si Si Si O Si Si O O O Si O O O O O O O O O Hf O O Hf O O O O Hf Hf O Hf Hf O O O O O O O Hf Hf Hf O O O Hf O O O O Hf O O O O O Hf Hf O O O O Hf O O O Hf Hf O O Hf Hf O O O Hf O Hf O O Hf Hf O Hf O Hf O O O Sc O O Ca Sc O O O O Ca O Ca O O Sc O Ca Sc", "tags": "111111010110011001101100110001111110100000001100101011010100010101000000212212122222111121121111122112211112221212222211212122112222211111212211111111111111111111", "positions_angstrom": [[3.679, 6.796, 12.801], [6.224, 6.595, 12.52], [0.32, 9.505, 14.794], [1.266, 0.554, 10.113], [9.947, 5.869, 11.234], [10.63, 7.127, 16.192], [4.453, 9.65, 6.904], [1.422, 10.034, 17.73], [8.537, 1.467, 6.456], [8.025, 7.23, 10.593], [4.81, 5.744, 12.227], [7.376, 3.233, 5.143], [0.946, 4.693, 7.144], [1.701, 1.923, 13.199], [6.03, 0.233, 10.788], [6.876, 3.673, 9.066], [5.668, 2.308, 6.668], [5.178, 8.939, 16.519], [1.107, 2.154, 10.411], [7.638, 4.477, 6.184], [7.583, 4.682, 10.131], [6.986, 2.131, 9.49], [7.037, 1.801, 5.928], [3.736, 7.984, 8.963], [9.303, 2.328, 12.328], [10.39, 10.279, 9.698], [4.227, 7.091, 6.556], [0.634, 2.072, 6.736], [2.06, 8.692, 7.038], [9.658, 9.793, 11.02], [4.891, 4.523, 13.224], [4.47, 5.779, 10.633], [7.323, 9.123, 12.335], [10.07, 2.493, 10.872], [10.564, 1.958, 13.353], [10.15, 5.696, 7.168], [1.424, 9.46, 13.653], [1.544, 3.213, 7.474], [5.978, 0.838, 9.315], [6.539, 0.26, 5.551], [0.088, 8.867, 8.87], [5.784, 6.479, 8.533], [7.687, 3.846, 7.682], [4.573, 2.698, 7.794], [6.794, 7.801, 11.58], [4.832, 7.058, 9.686], [0.469, 8.68, 7.288], [9.09, 5.178, 6.043], [5.59, 8.145, 10.59], [5.279, 3.87, 8.708], [9.093, 7.188, 13.446], [10.352, 9.984, 6.512], [2.047, 2.507, 11.696], [6.816, 0.252, 12.234], [9.738, 0.863, 8.643], [2.196, 7.127, 13.272], [5.798, 6.813, 6.926], [8.788, 5.777, 10.113], [4.536, 1.378, 8.749], [9.944, 0.983, 7.042], [3.575, 8.362, 7.374], [7.048, 5.488, 16.052], [6.461, 5.6, 6.097], [1.325, 5.845, 13.592], [6.073, 9.755, 6.767], [2.55, 2.654, 14.34], [9.519, 5.755, 8.661], [6.605, 8.215, 6.615], [3.15, 3.108, 7.133], [6.627, 10.364, 8.183], [1.504, 2.949, 9.061], [10.481, 7.232, 6.771], [5.141, 1.144, 21.664], [1.72, 7.44, 18.058], [1.639, 7.865, 23.054], [1.636, 9.119, 21.47], [6.886, 10.277, 19.861], [6.888, 5.28, 21.953], [2.528, 8.375, 14.339], [1.641, 6.393, 21.666], [6.887, 3.906, 23.424], [8.635, 9.121, 21.471], [10.389, 5.282, 21.954], [5.141, 2.613, 23.055], [3.19, 6.356, 16.089], [1.596, 3.595, 19.333], [8.275, 3.893, 16.088], [10.379, 5.027, 19.802], [8.638, 6.396, 21.663], [1.564, 4.945, 17.807], [6.006, 8.459, 15.264], [1.642, 3.868, 21.474], [6.834, 7.698, 19.571], [8.478, 7.538, 17.718], [3.408, 6.229, 18.121], [1.61, 8.893, 19.43], [3.19, 0.953, 18.012], [3.391, 1.466, 23.481], [3.388, 3.907, 23.432], [4.94, 1.922, 17.702], [8.731, 3.619, 19.408], [10.384, 1.467, 23.481], [3.391, 6.717, 23.481], [6.966, 5.005, 19.786], [8.647, -0.118, 17.754], [6.908, 6.189, 18.106], [5.111, 4.949, 17.934], [6.888, 9.157, 23.429], [8.639, 1.149, 21.655], [5.139, 6.396, 21.662], [3.394, 10.287, 19.664], [10.386, 0.031, 21.954], [5.054, 3.49, 19.324], [6.888, 6.714, 23.48], [10.389, 6.717, 23.48], [5.145, 9.12, 21.469], [5.136, 3.868, 21.472], [3.388, 0.031, 21.954], [3.567, 7.756, 19.558], [1.615, 2.158, 17.694], [1.638, 1.144, 21.67], [5.269, 8.911, 19.413], [5.14, 7.865, 23.053], [10.387, 10.272, 19.824], [3.389, 9.158, 23.422], [8.639, 2.615, 23.05], [7.005, 1.283, 17.62], [3.314, 2.429, 19.536], [8.639, 3.873, 21.468], [6.893, 1.464, 23.478], [8.638, 7.865, 23.055], [10.387, 3.908, 23.425], [6.891, 0.028, 21.953], [3.334, 4.944, 19.795], [5.181, 7.559, 17.55], [10.356, 6.408, 18.057], [8.55, 9.001, 19.288], [9.9, 4.413, 15.17], [1.639, 2.617, 23.058], [5.963, 9.924, 17.57], [3.39, 5.279, 21.958], [10.384, 9.158, 23.426], [10.286, 7.811, 19.507], [6.923, 2.362, 15.883], [9.711, 7.974, 11.769], [8.866, 2.469, 17.552], [8.684, 3.726, 12.815], [1.697, 4.542, 15.522], [10.378, 1.019, 18.175], [8.712, 4.974, 17.849], [6.92, 2.528, 19.229], [8.173, 1.167, 12.268], [2.08, 0.309, 13.151], [8.776, 8.255, 15.427], [5.826, 0.697, 13.366], [5.024, 2.454, 14.245], [10.389, 2.465, 19.633], [1.24, 8.27, 12.418], [1.7, 8.391, 16.259], [3.683, 9.605, 16.599], [5.243, 6.335, 14.995], [9.794, 5.323, 13.328]]}, "run_times": ["melt and quench of 2 cells with the learned potential PET-MAD, 64 runs (162 atoms): 2,606 to 8,072 s each on 4 vCPUs (AMD EPYC, Intel Xeon).", "r²SCAN relaxation, 128 runs (162 atoms): 84 to 991 s each on 16 vCPUs (AMD EPYC, Intel Xeon).", "HSE06 single point, 4 runs (162 atoms): 425 to 813 s each on 16 vCPUs (AMD EPYC, Intel Xeon)."]}